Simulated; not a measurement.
{"formula": "Pd15AuSn4", "space_group": "P4/mmm", "property": "orbital make-up of the electronic states", "method": {"name": "r²SCAN, with Löwdin's projections of the states", "program": "our DFT code", "known_error": "In our tests on 61 crystals, our DFT code and VASP agreed within 0.05 eV on a centre and 1 point on a share nine times in ten, but another choice of orbitals often changes a share by 10 to 60% of itself, and typically moves a centre by 0.1 eV, or by 0.3 for an early metal's d and 0.7 for a metal's p."}, "notes": ["Our DFT code projects the states on free atoms' orbitals, made orthogonal by Löwdin's method, and our own script averages over energy, so counts and shares are approximate.", "A shell's centre is the mean energy of the middle 80% of its filled states, over all its element's atoms, and its marks are the means around their 10% and 90% points. Its count includes its share of the bonds, so a formally empty shell has one too.", "Energies are from the Fermi level, and states are counted down to −12 eV, or −17 for Sn 5s and Sn 5p. A shell may have gaps between its marks, so its centre is a mean and needn't be a level. Weight in a distant band can pull a mark far out, and the centre too.", "Densities of states are of both spins, and are converged to about 5%, except beside narrow peaks and in dips. Those at the Fermi level are averaged over about 0.1 eV, so beside a steep edge they take in its tail.", "The rest of the states lies in shells that aren't named, such as most elements' outer s, or in no orbital, as between the atoms. Most metals' empty p shells aren't projected on, so their neighbours' counts and shares take in part of that weight.", "These states are calculated without spin–orbit coupling, which would split Au 5d and Sn 5p."], "structure": {"cell": {"a": 4.002, "c": 19.884}, "sites": [["Pd", "1a", 0, 0, 0], ["Pd", "2e", 0, 0.5, 0.5], ["Pd", "2g", 0, 0, 0.2001], ["Pd", "2g", 0, 0, 0.3996], ["Pd", "4i", 0, 0.5, 0.1003], ["Pd", "4i", 0, 0.5, 0.299], ["Au", "1c", 0.5, 0.5, 0], ["Sn", "2h", 0.5, 0.5, 0.1967], ["Sn", "2h", 0.5, 0.5, 0.3992]], "relaxed_in": "r²SCAN", "starting_structure": "a calculated one from the Alexandria database"}, "values": {"filled_shells": {"Pd 4d": {"electrons_per_atom": 9.4, "centre_eV": -2.62, "lower_mark_eV": -4.6, "upper_mark_eV": -0.8}, "Au 5d": {"electrons_per_atom": 9.7, "centre_eV": -4.04, "lower_mark_eV": -5.3, "upper_mark_eV": -1.4}, "Sn 5s": {"electrons_per_atom": 1.4, "centre_eV": -7.71, "lower_mark_eV": -9.5, "upper_mark_eV": -1.0}, "Sn 5p": {"electrons_per_atom": 2.4, "centre_eV": -4.25, "lower_mark_eV": -5.8, "upper_mark_eV": -1.5}}, "states_at_the_fermi_level_per_eV_per_atom": 0.67, "mean_states_per_eV_per_atom_in_ranges_from_the_fermi_level": {"−1.5 to 0 eV": 1.31, "−0.3 to 0 eV": 0.79, "0 to 0.3 eV": 0.39, "0 to 1.5 eV": 0.32}, "shares_at_the_fermi_level_percent": {"Pd 4d": 71, "Sn 5p": 8, "Au 5d": 3, "Sn 5s": 3, "the rest": 15}, "states_at_the_fermi_level_per_eV_per_atom_of_its_element": {"Pd 4d": 0.63, "Au 5d": 0.45, "Sn 5s": 0.11, "Sn 5p": 0.26}}, "ground_state": {"method": "r²SCAN", "program": "our DFT code", "energy_above_hull_meV_per_atom": 18, "magnetic_order": "none"}, "notes_on_the_results": {"notes": ["Within 1.5 eV of the Fermi level the density of states, per eV and atom and averaged over about 0.1 eV, is highest (1.99) at −1.30 eV. Within 1.5 eV of the Fermi level it is lowest (0.16) at +0.45 eV."]}, "run_times": {"this_property": ["Our DFT code, r²SCAN single point with density of states (20 atoms, 243 k-points, 1,024-point k-mesh for the density of states): 73 s on 16 vCPUs (Intel Xeon)."]}}